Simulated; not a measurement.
{"property": "capture of carriers at a defect's level", "host": "monoclinic HfO₂", "formula": "HfO2", "space_group": "P2_1/c", "defect": "Ca on a site of Hf next to Sc on a site of Hf", "symbol": "Ca_Hf–Sc_Hf", "level": "(-2/-3)", "method": "Every value is calculated by DFT, and not measured, in our plane-wave PAW DFT code. Each is under its method's name: the screened hybrid HSE06; DD-r²SCAN, which is r²SCAN with a share of 1/ε∞ = 0.22 of unscreened exact exchange; the middle-range hybrid HISS; or plain r²SCAN, whose gap is too narrow. The cell has 144 sites, on r²SCAN's lattice, with one mean-value k-point and smooth cutoffs centred on 510 eV (HSE06 and HISS) and 540 eV (DD-r²SCAN and r²SCAN). Each charge's start came from a search of many sites, shapes and spins in r²SCAN and HSE06, on an earlier build. HSE06 relaxed those starts. To find two states that a downhill path joins, one charge's structure is then given the other charge and relaxed. Each method relaxed both states at those spins, and followed each along the line through the minima, with closed shells kept unpolarised. Lower electronic states were searched for at both minima's structures, and not at the other points. The points take a looser SCF tolerance than the default, which moved a test's energy by under 0.2 meV. Where the carrier leaves its orbital on the defect, the difference of the two curves is extended as a straight line. Levels have Kumagai and Oba's correction (Phys. Rev. B 89, 195205), and count from that method's own band edges. The ions beyond the cell are added, as a second vibration that a point charge displaces, to the relaxation energies, Huang–Rhys factors, light, barriers and cross-sections. Cross-sections follow Alkauskas, Yan and Van de Walle (Phys. Rev. B 90, 075202), on each method's anharmonic curves. All take HSE06's electron–phonon coupling with the bands within 26 meV of the edge, uncorrected for the cell's charge, and a point charge's Sommerfeld factor at HSE06's harmonic mean mass. That analysis is by our own code. There is no spin–orbit coupling, dispersion term, vibrational entropy or narrowing of the gap by vibrations.", "lab_check": {"result": "This kind missed most of the marks that were set before it was compared with measurements. Only its levels passed. The figures are HSE06's, mostly for Si, Ge and GaN, and no gate oxide or silicon nitride was checked.", "levels": "Passed in HSE06 and DD-r²SCAN, and missed in the other two. 55 of 57 were found, and missed by 0.13 eV on average (10% of the gap), and by up to 0.67. DD-r²SCAN's missed by 0.13, HISS's by 0.18 and r²SCAN's by 0.28. Differences within a host missed by 0.14 eV, which is 90% of their mean size, though those over 0.2 eV had the right sign in 93% of pairs. The only three in oxides (Ga₂O₃ and ZnO) were all about 0.4 eV too shallow (34 to 71% of their depth). HSE06's gaps of GaN and AlN are 8% too narrow, and the other hybrids' 5 to 16% too wide. Oxides' gaps may be further off.", "relaxation_energies": "Missed. 20 were too large by 0.17 eV on average (53% of the measured mean), as an offset and not a factor, and the other hybrids' were larger still. In GaN about 0.07 eV of that comes from how the measured ones are defined. Changes within a host were good to 28%, and those over 0.1 eV had the right sign in 96% of pairs. Ten phonon energies were 37% too low, largely as they leave out the ions beyond the cell.", "light": "Missed. All 16 energies were too low, by 0.45 eV on average (17%; DD-r²SCAN's missed by 12% and HISS's by 11%) and by up to 1.3 in ZnO, though changes over 0.2 eV within a host all had the right sign. Ten widths in GaN were within 11% on average, but their order was unreliable.", "cross_sections": "Missed badly. 30 of 44 got a value. The 16 that release under three times their relaxation energy were off by a median factor of 10, and by up to 10⁵. The other 14 were off by a median factor of about 6,000, and by up to 10¹⁰ or more, nearly all too low, as were all 7 at attractive centres.", "barriers": "Missed. The cross-sections' own had a value for only 11, which missed by 0.02 eV on average, or as much as their size. Of the 16 classical barriers on the curves, 8 were under 0.1 eV, and the rest were 0.12 to 2.3 eV. So a high barrier or a small cross-section here doesn't show that the real capture is slow."}, "known_error": "A random sample, of 69 levels of 25 defects, was repeated in HSE06 in a cell about twice as large, at one k-point. In gaps over 2 eV the levels moved by 0.3% of the gap on average, the relaxation energies by 1.5% of their mean and the barriers by 5% of theirs. In narrower gaps those were 1.3%, 7% and 27%, the last mostly in a few cases. Cross-sections typically moved under twofold, but at worst by over 10⁵ (in Ge). By the later, fuller set of those repeats, about one in nine distances between the minima, and one in seven Huang–Rhys factors, moved by 10% or more. Searching 26 crossings in all coordinates changed their barriers by about 20% of their mean, and lowered 5 by over 0.1 eV. In a small cell, VASP's HSE06 repeated 172 sums of the two relaxation energies to 0.3% of their mean in the wider gaps, and to 0.5% in the narrower. In one more it ended in another electronic state, and was 55% higher. A barrier that rests on an extended curve is rough. Searching 61 defects again, with three times the random moves, found a lower state at 7 of their 183 stable charges (4%).", "definitions": "Q is the mass-weighted distance along the straight line from the higher charge's minimum (x = 0) to the lower's (x = 1). A charge's relaxation energy is its energy at the other's structure above its own minimum. Its phonon energy is from the cell's curvature along Q about that minimum, and its Huang–Rhys factor counts the phonons in its relaxation. A barrier on the curves is the least classical energy at which the two states meet, with the carrier at its band's edge. Tunnelling or a crossing off the line can make a real activation energy far lower, and a repulsive centre's field adds to it. Marcus's is (released − λ)²/4λ, for the mean relaxation energy λ, where the two are within twofold. A capture is inverted if it releases more than the final charge's relaxation energy. Light's energies are vertical ones, between the level and that band's edge. They're given where they lie in the gap and both charges keep the carrier on the defect, and don't show that it glows. A width is at half height, for a Gaussian. It takes one vibration along the line for all those in the cell, and so is narrower than they would give wherever soft and stiff ones both take part. A cross-section is for direct capture by many phonons alone, into one final structure, and is the coefficient over √(3kT/m), with the density-of-states mass. It leaves out capture through excited or hydrogen-like states, other vibrations, Auger capture and light, so a real one can be far larger. The carrier is taken to be in its band, though many oxides trap holes by themselves. A host's atom between the sites, with an empty site beside it, has sometimes just swung aside by about 1 Å, with its bonds whole. A small v is a vacancy.", "notes_with_values_in_HSE06_unless_they_name_another_method": ["In this host HSE06 traps a hole with no defect, about 0.11 eV from its band's edge. So a defect binds one only by as much as its level is deeper than that.", "Some of these results are doubtful; see the notes after them."], "band_gap_eV": {"HSE06": 5.72, "DD-r²SCAN": 6.58, "HISS": 6.58, "r²SCAN": 4.59}, "level_above_valence_band_eV": {"HSE06": 1.03, "DD-r²SCAN": 1.52, "HISS": 1.6, "r²SCAN": 0.45}, "distance_between_the_minima_u½Å": {"HSE06": 3.54, "DD-r²SCAN": 3.71, "HISS": 3.82, "r²SCAN": 0.93}, "longest_move_of_an_atom_Å": {"HSE06": 0.18, "DD-r²SCAN": 0.19, "HISS": 0.19, "r²SCAN": 0.04}, "part_of_each_relaxation_energy_from_ions_beyond_the_cell_eV": 0.28, "states": [{"charge": -2, "net_spin_μB": 1, "structure_in_HSE06": "One Ca lies on a 7-fold site of Hf, with 7 O at 2.20 to 2.40 Å. One Sc lies on a 7-fold site of Hf, with 7 O at 2.06 to 2.35 Å. Those two atoms are 3.97 Å apart.", "relaxation_is_a_rough_one_from_an_extended_curve_in": "HSE06, DD-r²SCAN, HISS and r²SCAN", "relaxation_energy_eV": {"HSE06": 1.09, "DD-r²SCAN": 1.13, "HISS": 1.39, "r²SCAN": 0.34}, "phonon_energy_meV": {"HSE06": 24, "DD-r²SCAN": 25, "HISS": 26, "r²SCAN": 24}, "Huang_Rhys_factor": {"HSE06": 37.0, "DD-r²SCAN": 37.0, "HISS": 46.0, "r²SCAN": 5.8}}, {"charge": -3, "net_spin_μB": 0, "structure_in_HSE06": "One Ca lies on a 7-fold site of Hf, with 7 O at 2.19 to 2.40 Å. One Sc lies on a 7-fold site of Hf, with 7 O at 2.06 to 2.36 Å. Those two atoms are 3.97 Å apart.", "relaxation_energy_eV": {"HSE06": 1.36, "DD-r²SCAN": 1.45, "HISS": 1.53, "r²SCAN": 0.39}, "phonon_energy_meV": {"HSE06": 28, "DD-r²SCAN": 28, "HISS": 28, "r²SCAN": 32}, "Huang_Rhys_factor": {"HSE06": 42.0, "DD-r²SCAN": 46.0, "HISS": 48.0, "r²SCAN": 6.8}}], "electron_capture": {"reaction": "Ca_Hf–Sc_Hf(-2) + e⁻ → Ca_Hf–Sc_Hf(-3)", "centre": "repulsive", "energy_released_eV": {"HSE06": 4.69, "DD-r²SCAN": 5.06, "HISS": 4.98, "r²SCAN": 4.14}, "barrier_rests_on_an_extended_curve_in": "r²SCAN", "barrier_on_the_curves_eV": {"r²SCAN": "over 2.5"}, "Marcus's_barrier_eV": {"HSE06": 2.44, "DD-r²SCAN": "over 2.5", "HISS": 2.11, "r²SCAN": "over 2.5"}, "emitted_light_eV": {"HSE06": 3.33, "DD-r²SCAN": 3.61, "HISS": 3.45, "r²SCAN": 3.74}, "its_width_at_0_K_eV": {"HSE06": 0.55, "DD-r²SCAN": 0.55, "HISS": 0.55, "r²SCAN": 0.4}, "doubts_on_the_cross_section": "In HSE06 the capture releases over three times its relaxation energy, where one vibration gives far too little, and other routes usually take over. The coupling along the line is very weak, as it is where symmetry forbids it, so other vibrations, or a band just past the edge, may carry the capture.", "direct_multiphonon_cross_section_at_300_K_cm²": {"HSE06": "under 1e-24", "DD-r²SCAN": "under 1e-24", "HISS": "under 1e-24", "r²SCAN": "under 1e-24"}, "in_HSE06": {"coupling_eV_per_u½Å": 0.0027, "coupling_taken_at": "Ca_Hf–Sc_Hf(-2)", "Sommerfeld_factor_at_300_K": 0.00016}}, "hole_capture": {"reaction": "Ca_Hf–Sc_Hf(-3) + h⁺ → Ca_Hf–Sc_Hf(-2)", "centre": "attractive", "energy_released_eV": {"HSE06": 1.03, "DD-r²SCAN": 1.52, "HISS": 1.6, "r²SCAN": 0.45}, "barrier_rests_on_an_extended_curve_in": "HSE06, DD-r²SCAN, HISS and r²SCAN", "barrier_on_the_curves_eV": {"HSE06": 0.0, "DD-r²SCAN": 0.05, "HISS": 0.01, "r²SCAN": 0.01}, "Marcus's_barrier_eV": {"HSE06": 0.01, "DD-r²SCAN": 0.01, "HISS": 0.0, "r²SCAN": 0.0}, "absorbed_light_that_frees_the_carrier_eV": {"HSE06": 2.39, "DD-r²SCAN": 2.97, "HISS": 3.13, "r²SCAN": 0.84}, "doubts_on_the_cross_section": "A value over 1.4e-14 cm² passes what s-wave scattering allows at 300 K, so it only shows that the capture is very fast.", "direct_multiphonon_cross_section_at_300_K_cm²": {"HSE06": 1.1e-11, "DD-r²SCAN": 4.5e-12, "HISS": 1e-11, "r²SCAN": 1.2e-12}, "its_range_among_the_hybrids_in_decades": 0.4, "in_HSE06": {"coupling_eV_per_u½Å": 0.074, "coupling_taken_at": "Ca_Hf–Sc_Hf(-2)", "Sommerfeld_factor_at_300_K": 45.0, "coefficient_at_300_K_cm³_per_s": 7.3e-05, "cross_section_cm²": {"150 K": 2.6e-11, "450 K": 6.4e-12}, "its_activation_energy_near_300_K_eV": -0.03}}, "agreement_between_methods": {"the_level_lies": {"in the gap's lower half": "HSE06, DD-r²SCAN, HISS and r²SCAN"}, "the_lower_barrier_on_the_curves_is": {"the hole's": "HSE06, DD-r²SCAN, HISS and r²SCAN"}, "the_electron's_capture_is": {"inverted": "HSE06, DD-r²SCAN, HISS and r²SCAN"}, "the_hole's_capture_is": {"not inverted": "HSE06", "inverted": "DD-r²SCAN, HISS and r²SCAN"}, "range_of_λ_among_the_hybrids_as_percent_of_its_mean": 18}, "atoms_in_HSE06": {"orbital_that_takes_the_carrier": "By Löwdin's projections at x = 0.5 and one k-point, which can make like atoms differ, it has 57% on O13 (mostly p), 10% on O14 (mostly p) and 9% on O2 (mostly p), and 6% on the half of the atoms that is furthest from the defect.", "bonds_and_near_distances_that_change_most_Å_from_-2_to_-3": ["Hf2–O13 2.127 → 1.975", "Hf2–O18 2.138 → 2.279", "Hf1–O13 2.140 → 2.001", "Hf1–O16 2.133 → 2.260", "Hf1–O15 2.176 → 2.276", "O13–Ca1 2.399 → 2.310"], "columns": "atom | place at x = 0, in Å from the defect's middle | move to x = 1, in Å | moments at x = 0 and 1, in μB | Bader charges likewise", "nearest_atoms": ["Ca1 | 0.22 -1.46 -1.33 | -0.02 -0.02 0.04 | 0.01 0.00 | 1.59 1.58", "Sc1 | -0.22 1.46 1.33 | 0.00 0.01 0.01 | 0.00 0.00 | 2.17 2.17", "O1 | 0.95 2.98 0.58 | -0.01 0.03 0.01 | 0.00 0.00 | -1.36 -1.36", "O2 | 1.49 0.30 1.64 | 0.03 0.11 -0.01 | 0.05 0.00 | -1.34 -1.36", "O3 | -0.99 0.09 -0.06 | -0.02 0.02 0.00 | 0.00 0.00 | -1.40 -1.40", "O4 | 0.54 2.14 3.23 | -0.01 0.01 0.02 | 0.00 0.00 | -1.36 -1.36", "O5 | -1.81 2.61 2.31 | -0.01 0.00 0.01 | 0.00 0.00 | -1.41 -1.42", "O6 | 2.10 -0.40 -0.92 | -0.01 -0.03 -0.04 | 0.01 0.00 | -1.35 -1.35", "O8 | -0.52 0.04 -2.82 | 0.00 0.00 0.00 | 0.00 0.00 | -1.40 -1.40", "O9 | -1.34 -0.11 2.55 | 0.00 0.01 0.00 | 0.00 0.00 | -1.40 -1.40", "O10 | -1.40 2.60 -0.36 | 0.00 0.01 0.00 | 0.00 0.00 | -1.40 -1.41", "O11 | -1.41 -2.73 -0.18 | -0.06 0.00 -0.03 | 0.01 0.00 | -1.41 -1.41", "O12 | -1.00 -2.65 -3.00 | 0.00 0.00 -0.01 | 0.00 0.00 | -1.41 -1.41", "O13 | 1.08 -2.29 0.76 | -0.09 0.06 -0.01 | 0.76 0.00 | -0.86 -1.35", "Hf1 | 2.80 -1.03 0.89 | -0.16 -0.07 -0.01 | 0.00 0.00 | 2.73 2.74", "Hf2 | -0.33 -3.76 1.36 | 0.11 0.09 -0.04 | 0.00 0.00 | 2.75 2.74", "O14 | 1.50 -4.69 1.53 | -0.01 -0.12 0.09 | 0.10 0.00 | -1.32 -1.37", "O15 | 3.85 -0.05 2.52 | -0.02 -0.02 0.00 | 0.00 0.00 | -1.41 -1.42", "O16 | 4.39 0.03 -0.06 | -0.03 -0.01 -0.01 | 0.00 0.00 | -1.41 -1.42", "O17 | 0.47 -3.08 3.25 | 0.02 -0.01 0.02 | 0.00 0.00 | -1.36 -1.37", "O18 | -1.32 -5.26 2.53 | 0.00 -0.01 0.00 | 0.00 0.00 | -1.41 -1.41"]}, "curves_in_HSE06": {"columns": "x | Q in u½Å | the cell's energy in eV above its own minimum, of Ca_Hf–Sc_Hf(-2) | of Ca_Hf–Sc_Hf(-3). Brackets mark a point that the curve leaves out, as one charge's electrons are changing their state there or before it, and a dash one that wasn't obtained.", "points": ["-1.61 | -5.69 | 2.610 | 6.961", "-1.19 | -4.23 | 1.408 | 4.966", "-0.79 | -2.81 | 0.609 | 3.358", "-0.41 | -1.45 | 0.158 | 2.102", "0.00 | 0.00 | 0.000 | 1.078", "0.25 | 0.89 | 0.054 | 0.614", "0.50 | 1.77 | 0.197 | 0.277", "0.75 | 2.66 | (0.367) | 0.070", "1.00 | 3.54 | (0.476) | 0.000", "1.35 | 4.80 | (0.669) | 0.148", "1.71 | 6.06 | (1.126) | 0.611", "2.06 | 7.31 | (1.908) | 1.413", "2.42 | 8.59 | – | 2.614"]}, "repeats": {"HSE06_in_96_sites_at_one_k_point": {"note": "A relaxation energy is a rough one, from an extended curve.", "level_above_valence_band_eV": 1.03, "distance_u½Å": 3.58, "relaxation_energies_eV": [1.1, 1.37], "barriers_eV": {"electron": 1.97, "hole": 0.0}}}, "host_crystal": {"primitive_cell_Å": ["5.1136 0.0000 -0.0068", "0.0000 5.1816 0.0000", "-0.8647 0.0000 5.2237"], "supercell_matrix": [[-1, 2, -1], [1, 2, 1], [2, -1, -1]], "nearest_image_Å": 12.4, "means_over_directions_in_r²SCAN": {"optical_permittivity": 4.55, "static_permittivity": 17.6, "mean_longitudinal_optical_phonon_meV": 83}, "masses_of_one_band_and_valley_in_HSE06": {"electron": {"density_of_states": 1.6, "harmonic_mean": 1.3}, "hole": {"density_of_states": 3.1, "harmonic_mean": 2.7}}}, "notes_on_the_results": {"notes_with_values_in_HSE06_unless_they_name_another_method": ["This Ca_Hf–Sc_Hf(-2) lies 0.38 eV above the lowest that was found at that charge, and so is metastable. The level between the two charges' lowest states is at 1.40 eV from the valence band's edge.", "Ca_Hf–Sc_Hf(-2) is never the lowest charge (a negative U), by at least 0.24 eV: -1 and -3 are equal at 1.65 eV from the valence band's edge.", "In the search for starts this pair at -3 lay above its separated parts at every Fermi level, so there it isn't bound, and would last only while they can't move.", "In HSE06 the carrier changes its orbital on the defect between the minima. The curves keep to one orbital, so barriers beyond that change are less sure."]}, "run_times": ["HSE06 relaxation and search for lower electronic states in our DFT code, 4 runs (144 atoms): 29 to 70 s each on one H100.", "HSE06 in our DFT code: both charges' relaxations, the points of both curves, and the searches for lower electronic states, 2 runs (96 to 144 atoms): 180 to 268 s each on one H100.", "HSE06 relaxation of the perfect supercell, and band edges in the primitive cell, in our DFT code, 2 runs (96 to 144 atoms): 12 to 19 s each on one H200.", "HSE06 electron–phonon couplings with the band edges in our DFT code (144 atoms): 196 s on one H100.", "DD-r²SCAN in our DFT code: both charges' relaxations, the points of both curves, and the searches for lower electronic states (144 atoms): 337 s on one H100.", "DD-r²SCAN relaxation of the perfect supercell, and band edges in the primitive cell, in our DFT code (144 atoms): 17 s on one H200.", "HISS in our DFT code: both charges' relaxations, the points of both curves, and the searches for lower electronic states (144 atoms): 406 s on one H100.", "HISS relaxation of the perfect supercell, and band edges in the primitive cell, in our DFT code (144 atoms): 49 s on one H200.", "r²SCAN in our DFT code: both charges' relaxations, the points of both curves, and the searches for lower electronic states (144 atoms): 1,116 s on 32 vCPUs (AMD EPYC 9755).", "r²SCAN relaxation of the perfect supercell, and band edges in the primitive cell, in our DFT code (144 atoms): 20 s on 32 vCPUs (AMD EPYC)."]}